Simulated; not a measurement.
{"title": "Br₂ breaking the Ge–Ge back bond of (*Ge)(*GeH)₂GeBr, on Ge(110), with one H on each top Ge atom", "sort": "cleavage of a back bond", "process": "chemical etching, by neutral molecules or atoms in a vacuum, with no ions, light or solvent", "equation": "(*Ge)(*GeH)₂GeBr + Br₂(g) → (*GeH)₂GeBr₂ + *GeBr", "notation": "A star marks an atom that is bound to the rest of the solid, a dot a dangling bond, and (g) one molecule or atom in the gas.", "surface": "Ge(110), with one H on each top Ge atom. On the reacting Ge atom, Br took the place of H.", "molecules": ["Br₂, bromine"], "series": [{"series": "A molecule breaks one of a surface atom's bonds (the proton's relay: none; the surface: Ge(110), with one H on each top Ge atom; the site: 1; the bond: to *Ge (a back bond); the atom's end groups: Br; the atom's bonds to the solid: 3)", "what_changes": "the etchant", "here": "Br₂"}, {"series": "A molecule breaks one of a surface atom's bonds (the etchant: Br₂; the proton's relay: none; the surface: Ge(110), with one H on each top Ge atom; the site: 1; the atom's end groups: Br; the atom's bonds to the solid: 3; the kind of bond: one to the solid)", "what_changes": "the bond", "here": "to *Ge (a back bond)"}, {"series": "A molecule breaks one of a surface atom's bonds (the etchant: Br₂; the proton's relay: none; the surface: Ge(110), with one H on each top Ge atom; the site: 1; the bond: to *Ge (a back bond); the atom's bonds to the solid: 3)", "what_changes": "the atom's end groups", "here": "Br"}, {"series": "A molecule breaks one of a surface atom's bonds (the etchant: Br₂; the proton's relay: none; the atom's end groups: Br; the atom's bonds to the solid: 3; the kind of bond: one to the solid)", "what_changes": "the surface and its site, and where an atom has unlike bonds the one that breaks", "here": "Ge(110), with one H on each top Ge atom; site 1; (*Ge)(*GeH)₂GeBr; bond to *Ge (a back bond)"}, {"series": "A molecule breaks one of a surface atom's bonds (the etchant: Br₂; the proton's relay: none; the surface: Ge(110), with one H on each top Ge atom; the site: 1; the atom's end groups at first: Br; the kind of bond: one to the solid; the earlier steps' gas: HBr)", "what_changes": "the number of earlier steps on that atom, and where an atom has unlike bonds the one that breaks", "here": "0, (*Ge)(*GeH)₂GeBr, bond to *Ge (a back bond)"}, {"series": "A molecule breaks one of a surface atom's bonds (the etchant: X₂; the proton's relay: none; the surface: Ge(110), with one H on each top Ge atom; the site: 1; the bond: to *Ge (a back bond); the atom's end groups: X; the atom's bonds to the solid: 3)", "what_changes": "the halogen X", "here": "Br"}], "method": {"slab": "The slab was cut from the bulk crystal, with 5 atomic layers and an H-capped back. The lowest layer and its H are held. For this record DFT relaxed all but the 24 held atoms of the slab's 84 (Ge₆₀H₂₃Br), in a periodic cell of 12.00 by 11.31 Å at 90° (1.36 nm²) that is 27.5 Å high.", "dft": "Plane-wave PAW DFT, with a cutoff of 510 eV (around which the plane waves fade out), a 2×2 mesh of k-points shifted from Γ by 0.5 and 0.5 of a step, Gaussian smearing of 0.01 eV and a dipole correction. Each gas is one molecule in a box, at the same cutoff. Structures were converged on r²SCAN+rVV10's own forces, to 0.03 eV/Å unless a doubt says otherwise, by our optimiser, in which a learned potential only chooses the next point. Each energy is then a single point with a search for lower electronic states, magnetic ones included. The values in HSE06-D3(BJ), rev-vdW-DF2, RPBE and ωB97M-V are such single points on r²SCAN+rVV10's structures, and not those methods' own minima or saddles. RPBE has no dispersion term, so can put a state that dispersion binds, as it does a large adsorbed molecule, far too high.", "search": "Paths were searched with the potential PET-MAD (PET-MAD-S 1.6, learned from r²SCAN without spin), with D3(BJ) added. From 1 choice of reacting atoms it relaxed 104 poses with the bonds half made, tried to climb from 10 of them to saddles, and drove the bonds from 26 other starts, and found 1 path. One of the lowest paths was then tried in DFT. A path, or another reaction altogether, may exist. Beside those counts, a second search from 27 new starts, with another learned potential, offered DFT no further path. Paths that begin after some other reaction were refused. That was so for 7 of the first search's tries, so another reaction may come first. Products with no other broken bond were also sought from every side of the bond. A further try sought open lines along which to lead the etchant to the bond, but none looked promising in PET-MAD, so DFT followed none. The adsorbed complex was relaxed from a minimum that this try or an earlier search had met.", "zero_point_terms": "They are harmonic, from the vibrations of 12 atoms at and around the reacting bonds, with all the others held.", "warnings": "The optimiser's points go through the program's interface for dynamics, which can warn of a trajectory's energy whenever the search jumps to an unrelated structure. A real change of electronic state at a given structure shows against its single point, and is then listed as a doubt."}, "known_errors": ["Where 17 saddles from the same search were set against experiments, mostly for small molecules on silicon and metals, r²SCAN+rVV10's energy from the gas was off by 0.38 eV on average (70% of their mean size), and too low in 16. Against seven measured activation energies of eliminations from silanes, halodisilanes and germanes in the gas, r²SCAN+rVV10 with zero-point terms was off by 0.18 eV on average (8%), and missed our mark on the changes between like reactions (0.28 eV off, or about 100% of their mean size). On those molecules ωB97M-V (7%) and CCSD(T) (5%) met our marks. The highest step of one atom's removal didn't predict the measured activation energies of eight whole etches of Si and SiO₂, and missed our mark. Three of those, all by halogens or their atoms, had a stage for which no path to a stable product was found, and the other five were off by 0.8 eV on average (about 80%).", "In a random 44 steps with a whole barrier, a harder search from another seed moved that by a mean 0.04 eV (3%), and lowered no highest saddle by over 0.05 eV, but in two it found only a barrier 0.3 or 0.5 eV (5 or 48%) higher. Of eight with a partial or stray path, it lowered one by 1.05 eV (75% of those barriers' mean). Of 11 with no barrier, it gave a saddle in one. ", "Energies are electronic ones, extrapolated to no smearing, with no zero-point, thermal or entropy terms and no spin–orbit coupling. They hold for this slab and coverage, and the slab's size wasn't varied for this case."], "doubts": ["In this step both of the molecule's halves form new bonds. A step in which one atom is taken and the rest escapes as a radical wasn't searched, and may be easier."], "reacting_bonds": {"mechanism_searched": "The reacting Ge atom gains Br, and the Ge atom from which it parts gains Br.", "where_the_product's_search_began": "directly", "bonds_to_form": ["Ge49–Br85", "Ge45–Br86"], "bonds_to_break": ["Br85–Br86", "Ge49–Ge45"]}, "outcome": "No path for this step was found, so the barrier is unknown. The search ended thus: “It reacted in another way first.” The product is the lowest that a separate search with the potential found, relaxed by DFT.", "values": [{"quantity": "barrier", "definition": "No path was found.", "eV": null}, {"quantity": "adsorption energy", "definition": "The energy of the adsorbed complex less that of the reactants apart. It's negative where the gas binds, before it reacts. Only places near the reacting sites were searched.", "eV": {"r²SCAN+rVV10": -0.39, "HSE06-D3(BJ)": -0.42, "rev-vdW-DF2": -0.41, "RPBE": -0.03, "ωB97M-V": -0.27}, "agreement": "The slab's 4 methods with dispersion agree on the sign, and span 0.15 eV, or 38% of r²SCAN+rVV10's value.", "zero_point_term_to_add_eV": {"r²SCAN+rVV10": 0.01}}, {"quantity": "reaction energy", "definition": "The energy of the surface after the step less that of the reactants apart. It's negative where the step releases energy.", "eV": {"r²SCAN+rVV10": -1.38, "HSE06-D3(BJ)": -1.37, "rev-vdW-DF2": -1.32, "RPBE": -0.68, "ωB97M-V": -1.3}, "agreement": "The slab's 4 methods with dispersion agree on the sign, and span 0.08 eV, or 6% of r²SCAN+rVV10's value. RPBE, without dispersion, has the same sign as r²SCAN+rVV10.", "zero_point_term_to_add_eV": {"r²SCAN+rVV10": 0.02}}], "states": {"about": "All of these are r²SCAN+rVV10's, unless a key names another method. An atom's number is its place in the cell, and a bonded neighbour is any atom within about 1.3 times the sum of the covalent radii, which at a saddle can be a mere contact. Energies count from the surface before the step, with any arriving gas far away. Stiff vibrations are the harmonic ones above 1300 cm⁻¹, of the atoms around the reacting bonds alone. Bader's charges are left out where their basins were doubtful, and on a slab with covalent bonds between like atoms, where their signs can mislead. Löwdin's are on another scale, and are too positive by the electrons that their orbitals miss, as their mean shows. A slab's gap and edges are those of the whole thin slab at its k-points, surface states and underside included, so they aren't the material's own. Those points omit Γ, so they can overstate even the slab's gap, and serve only to compare states. Where a molecule has no bound empty level, its LUMO is a state of its box. The dipole is the whole cell's, and is positive where its positive end is on top.", "in_order": [{"state": "the surface before the step", "is": "a minimum", "lengths_Å": {"Ge49–Ge45": 2.44}, "stiff_vibrations_per_cm": [2051, 2053], "bonded_neighbours_Å": {"Ge45": "Ge49 2.44, Ge37 2.45, Ge39 2.45, Ge28 2.45", "Ge49": "Br84 2.36, Ge57 2.43, Ge55 2.43, Ge45 2.44"}, "loewdin_charges_e": {"Ge45": 0.01, "Ge49": 0.24, "mean of all atoms": 0.03}, "gap_eV": {"r²SCAN+rVV10": 2.11, "HSE06-D3(BJ)": 2.47}, "band_edges_from_the_vacuum_eV": {"r²SCAN+rVV10": {"highest_filled": -5.2, "lowest_empty": -3.09}, "HSE06-D3(BJ)": {"highest_filled": -5.37, "lowest_empty": -2.9}}, "dipole_e_Å": -0.17}, {"state": "the arriving gas", "is": "a molecule of Br₂", "lengths_Å": {"Br85–Br86": 2.29}, "bonded_neighbours_Å": {"Br85": "Br86 2.29", "Br86": "Br85 2.29"}, "loewdin_charges_e": {"Br85": 0.03, "Br86": 0.03, "mean of all atoms": 0.03}, "homo_lumo_gap_eV": {"r²SCAN+rVV10": 2.65, "HSE06-D3(BJ)": 3.71}}, {"state": "the adsorbed complex", "is": "a minimum off the path, the lowest that was found with the gas whole, which may lie at another site", "energy_eV": -0.39, "lengths_Å": {"Br85–Br86": 2.34, "Br85–Br84": 2.98, "Br85–Ge49": 3.73}, "stiff_vibrations_per_cm": [2073, 2075], "bonded_neighbours_Å": {"Ge49": "Br84 2.40, Ge57 2.44, Ge55 2.44, Ge45 2.45", "Br84": "Ge49 2.40", "Br85": "Br86 2.34", "Br86": "Br85 2.34"}, "loewdin_charges_e": {"Ge49": 0.23, "Br84": -0.16, "Br85": 0.01, "Br86": -0.08, "mean of all atoms": 0.03}, "gap_eV": {"r²SCAN+rVV10": 1.41, "HSE06-D3(BJ)": 1.95}, "dipole_e_Å": -0.43}, {"state": "the surface after the step", "is": "a minimum", "energy_eV": -1.38, "lengths_Å": {"Ge49–Br85": 2.37, "Ge45–Br86": 2.36, "Br85–Br86": 5.35, "Ge49–Ge45": 5.05}, "stiff_vibrations_per_cm": [2033, 2035], "bonded_neighbours_Å": {"Ge45": "Br86 2.36, Ge37 2.42, Ge39 2.42, Ge28 2.43", "Ge49": "Br84 2.35, Br85 2.37, Ge57 2.52, Ge55 2.52", "Br85": "Ge49 2.37", "Br86": "Ge45 2.36"}, "loewdin_charges_e": {"Ge45": 0.19, "Ge49": 0.43, "Br85": -0.21, "Br86": -0.16, "mean of all atoms": 0.03}, "gap_eV": {"r²SCAN+rVV10": 1.77, "HSE06-D3(BJ)": 2.16}, "band_edges_from_the_vacuum_eV": {"r²SCAN+rVV10": {"highest_filled": -5.65, "lowest_empty": -3.89}, "HSE06-D3(BJ)": {"highest_filled": -5.84, "lowest_empty": -3.68}}, "dipole_e_Å": -0.51}]}, "structures": {"about": "Positions in Å of the reacting groups and the atoms that hold them, with the vacuum along +z. The minima and saddles are r²SCAN+rVV10's. The slab is periodic in its plane, so two bonded atoms may be printed a cell apart.", "the surface before the step": "Ge28 6.00 1.41 11.23; Ge37 3.99 -1.42 13.24; Ge39 8.01 -1.42 13.24; Ge45 6.00 -0.02 13.22; Ge49 6.00 1.50 15.13; Ge55 3.97 2.84 15.19; Ge57 8.03 2.84 15.18; Br84 6.00 0.23 17.12", "the surface after the step": "Ge28 6.00 1.46 11.21; Ge37 3.92 -1.50 13.12; Ge39 8.08 -1.50 13.12; Ge45 6.00 -0.26 12.93; Ge49 6.00 3.01 16.77; Ge55 3.84 3.20 15.50; Ge57 8.16 3.20 15.50; Br84 6.00 1.24 18.31; Br85 6.00 4.74 18.39; Br86 6.00 0.45 15.18"}, "run_times": ["r²SCAN+rVV10 relaxation, with the learned potential PET-MAD choosing the steps, 11 runs (84 to 86 atoms): 57 to 584 s each on 16 vCPUs (AMD EPYC, Intel Xeon).", "r²SCAN+rVV10 single point, with a search for lower electronic states, 17 runs (84 to 86 atoms): 105 to 564 s each on 16 vCPUs (AMD EPYC, AMD EPYC 9755, Intel Xeon, Intel Xeon 6975P-C).", "search for the step's paths with the learned potential PET-MAD and D3(BJ), 2 runs (86 atoms): 3,669 to 4,631 s each on 16 vCPUs (AMD EPYC).", "starts for a second search with the learned potential PET-MAD and D3(BJ), 2 runs (86 atoms): 209 to 219 s each on 8 vCPUs (AMD EPYC, Intel Xeon).", "searches for saddles and their ends with a learned potential, and not DFT, 2 runs (86 atoms): 120 to 342 s each on one shared H100.", "r²SCAN+rVV10 relaxation of a molecule in the DFT code, with the learned potential PET-MAD choosing the steps (2 atoms): 9 s on 8 vCPUs (AMD EPYC).", "r²SCAN+rVV10 single point of a molecule in the DFT code, with a search for lower electronic states (2 atoms): 12 s on 8 vCPUs (AMD EPYC).", "r²SCAN+rVV10 search for saddles and their ends in the DFT code, with the learned potential PET-MAD choosing the steps, 2 runs (86 atoms): 6,615 to 10,592 s each on 16 vCPUs (AMD EPYC, Intel Xeon).", "search for the lowest product with the learned potential PET-MAD and D3(BJ) (86 atoms): 296 s on 16 vCPUs (AMD EPYC).", "rev-vdW-DF2 single point of a molecule in the DFT code, with a search for lower electronic states (2 atoms): 9 s on 8 vCPUs (AMD EPYC).", "RPBE single point of a molecule in the DFT code, with a search for lower electronic states (2 atoms): 5 s on 8 vCPUs (AMD EPYC).", "HSE06-D3(BJ) single point of a molecule in the DFT code, with a search for lower electronic states (2 atoms): 8 s on 8 vCPUs (AMD EPYC).", "ωB97M-V single point of a molecule in the DFT code, with a search for lower electronic states (2 atoms): 19 s on 8 vCPUs (AMD EPYC).", "rev-vdW-DF2 single point, with a search for lower electronic states, 4 runs (84 to 86 atoms): 93 to 168 s each on 16 vCPUs (AMD EPYC, AMD EPYC 9755, Intel Xeon).", "RPBE single point, with a search for lower electronic states, 4 runs (84 to 86 atoms): 88 to 122 s each on 16 vCPUs (AMD EPYC 9755, Intel Xeon).", "HSE06-D3(BJ) single point, with a search for lower electronic states, 4 runs (84 to 86 atoms): 22 to 26 s each on one H100.", "ωB97M-V single point, with a search for lower electronic states, 4 runs (84 to 86 atoms): 60 to 66 s each on one H100.", "r²SCAN+rVV10 force constants by finite differences in the DFT code, 12 runs (84 to 86 atoms): 702 to 1,992 s each on 16 vCPUs (AMD EPYC, Intel Xeon, Intel Xeon 6975P-C).", "r²SCAN+rVV10 force constants by finite differences in the DFT code (2 atoms): 21 s on 8 vCPUs (AMD EPYC).", "single points on a second search's paths with the learned potential PET-MAD and D3(BJ) (86 atoms): 39 s on 4 vCPUs (AMD EPYC).", "rev-vdW-DF2 single points on 3 structures in the DFT code, with a search for lower electronic states, 2 runs (86 atoms): 376 to 405 s each on 16 vCPUs (Intel Xeon).", "RPBE single points on 3 structures in the DFT code, with a search for lower electronic states, 2 runs (86 atoms): 193 to 338 s each on 16 vCPUs (AMD EPYC).", "HSE06-D3(BJ) single points on 3 structures in the DFT code, with a search for lower electronic states, 2 runs (86 atoms): 66 to 68 s each on one H100.", "single points of a molecule or a capped cluster in HSE06-D3(BJ), ωB97M-V, r²SCAN+rVV10, in a triple-zeta basis, in the DFT code, 5 runs (2 to 22 atoms): 4 to 91 s each on 8 vCPUs (AMD EPYC, Intel Xeon).", "search for open lines to the bond with the learned potential PET-MAD and D3(BJ) (86 atoms): 426 s on 16 vCPUs (AMD EPYC).", "search for an intact product with the learned potential PET-MAD and D3(BJ) (86 atoms): 264 s on 16 vCPUs (Intel Xeon).", "r²SCAN+rVV10 search for a direct attack in the DFT code, with the learned potential PET-MAD choosing the steps (86 atoms): 754 s on 16 vCPUs (Intel Xeon)."]}